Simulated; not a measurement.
{"formula": "LaSbTe", "space_group": "I4/mmm", "property": "Mössbauer parameters", "of": {"nucleus": "121Sb"}, "method": {"name": "r²SCAN+rVV10", "program": "dft", "known_error": "In our tests its isomer shifts missed 16 measured ones by 0.5 mm/s on average, and its quadrupole couplings missed 83 measured ones of various elements, three of them Sb's, by 10% in the median."}, "notes": ["The parameters are for atoms at rest. Velocities are for the γ ray of 37.13 keV. The coupling is eQVzz, for the ground level's tabulated quadrupole moment Q of −543 mb (Stone, IAEA, INDC(NDS)-0833, 2021).", "The isomer shift is against InSb, from the density at the nucleus by a straight line that is fitted to the measured shifts of 16 sites. In our tests that line put InSb itself at +0.47 mm/s, and not at zero. How well it ranks similar crystals hasn't been tested.", "Spin–orbit coupling is left out, which can move the gradients at and beside Sb and Te. In our tests it moved some heavy elements' by next to nothing, and Bi's in Bi₂Se₃ by over half."], "caution": "The crystal's structure or ground state is in some doubt; see the notes after the results.", "values": {"sites": {"Sb": {"isomer_shift_mm_per_s": -1.23, "quadrupole_coupling_mm_per_s": 20.8, "Vzz_1e21_V_per_m2": -47.4, "asymmetry": 0.2, "Vzz_axis": "along c"}}}, "structure": {"cell": {"a": 4.391, "c": 19.344}, "sites": [["La", "4e", 0, 0, 0.1389], ["Sb", "4c", 0, 0.5, 0], ["Te", "4e", 0, 0, 0.3128]], "relaxed_in": "r²SCAN+rVV10", "starting_structure": "a calculated one from the Alexandria database"}, "ground_state": {"method": "r²SCAN+rVV10", "program": "dft", "energy_above_hull_meV_per_atom": 13, "magnetic_order": "none"}, "notes_on_the_results": {"notes": ["By Löwdin's projections, Sb's valence shell holds 1.68 s and 3.40 p electrons, of which the p orbital along the axis of Vzz holds 1.44 electrons, and the two across it 0.98 each on average. These counts move charge from anions to cations, so they compare only between sites with like neighbours, and to about 0.03 electron. In our tests such counts followed large changes of a gradient, but not always those of about 10%. In a few test crystals an s electron was worth about −19 mm/s of shift, and a p electron +1.", "The remaining notes are on the crystal's structure and ground state.", "The crystal lies 13 meV per atom above another structure of this formula, one from the Materials Project in space group P4/nmm."]}, "run_times": {"this_property": ["r²SCAN+rVV10 single point with electric field gradients (6 atoms, 2,352 k-points): 11 s on 16 vCPUs (AMD EPYC).", "r²SCAN+rVV10 single point with electric field gradients (6 atoms, 1,125 k-points): 50 s on 4 vCPUs (Intel Xeon).", "r²SCAN+rVV10 single point (6 atoms, 512 k-points): 39 s on 4 vCPUs (Intel Xeon).", "Together these used 8.9 vCPU-minutes."]}}